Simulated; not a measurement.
{"formula": "Mg4PtAg2", "space_group": "R-3m", "property": "orbital make-up of the electronic states", "method": {"name": "r²SCAN, with Löwdin's projections of the states", "program": "our DFT code", "known_error": "In our tests on 61 crystals, our DFT code and VASP agreed within 0.05 eV on a centre and 1 point on a share nine times in ten, but another choice of orbitals often changes a share by 10 to 60% of itself, and typically moves a centre by 0.1 eV, or by 0.3 for an early metal's d and 0.7 for a metal's p."}, "notes": ["Our DFT code projects the states on free atoms' orbitals, made orthogonal by Löwdin's method, and our own script averages over energy, so counts and shares are approximate.", "A shell's centre is the mean energy of the middle 80% of its filled states, over all its element's atoms, and its marks are the means around their 10% and 90% points. Its count includes its share of the bonds, so a formally empty shell has one too.", "Energies are from the Fermi level, and states are counted down to −12 eV. A shell may have gaps between its marks, so its centre is a mean and needn't be a level. Weight in a distant band can pull a mark far out, and the centre too.", "Densities of states are of both spins, and are converged to about 5%, except beside narrow peaks and in dips. Those at the Fermi level are averaged over about 0.1 eV, so beside a steep edge they take in its tail.", "These states are calculated without spin–orbit coupling, which would split Pt 5d."], "caution": "Some of these results are doubtful; see the notes after them.", "values": {"filled_shells": {"Pt 5d": {"electrons_per_atom": 9.5, "centre_eV": -3.18, "lower_mark_eV": -4.7, "upper_mark_eV": -2.2}, "Ag 4d": {"electrons_per_atom": 9.9, "centre_eV": -5.47, "lower_mark_eV": -5.9, "upper_mark_eV": -4.7}}, "states_at_the_fermi_level_per_eV_per_atom": 0.36, "mean_states_per_eV_per_atom_in_ranges_from_the_fermi_level": {"−1.5 to 0 eV": 0.34, "−0.3 to 0 eV": 0.36, "0 to 0.3 eV": 0.28, "0 to 1.5 eV": 0.27}, "shares_at_the_fermi_level_percent": {"Pt 5d": 5, "Ag 4d": 2, "the rest": 93}, "states_at_the_fermi_level_per_eV_per_atom_of_its_element": {"Pt 5d": 0.13, "Ag 4d": 0.022}}, "structure": {"cell": {"a": 4.549, "c": 22.23}, "sites": [["Mg", "6c", 0, 0, 0.1257], ["Mg", "6c", 0, 0, 0.3747], ["Pt", "3a", 0, 0, 0], ["Ag", "6c", 0, 0, 0.2524]], "relaxed_in": "r²SCAN", "starting_structure": "a calculated one from the Alexandria database"}, "ground_state": {"method": "r²SCAN", "program": "our DFT code", "energy_above_hull_meV_per_atom": 71, "magnetic_order": "none"}, "notes_on_the_results": {"notes": ["Within 1.5 eV of the Fermi level the density of states, per eV and atom and averaged over about 0.1 eV, is highest (0.37) at −0.60 eV. Within 1.5 eV of the Fermi level it is lowest (0.22) at +0.70 eV.", "The rest of the states lies in shells that aren't named, such as most elements' outer s, or in no orbital, as between the atoms. At the Fermi level it is so large that the named shells are a poor description. Most metals' empty p shells aren't projected on, so their neighbours' counts and shares take in part of that weight."]}, "run_times": {"this_property": ["Our DFT code, r²SCAN single point with density of states (7 atoms, 9×9×9 k-mesh, 17×17×17 k-mesh for the density of states): 19 s on 16 vCPUs (AMD EPYC)."]}}